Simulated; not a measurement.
{"property": "capture of carriers at a defect's level", "host": "α-quartz SiO₂", "formula": "SiO2", "space_group": "P3_221", "defect": "C on a site of O next to Hf on a site of Si", "symbol": "C_O–Hf_Si", "level": "(+2/+1)", "series": ["Capture at the levels of C_O–Hf_Si in α-quartz SiO₂", "Capture at the (+2/+1) level of C_O in α-quartz SiO₂, alone and with a neighbouring defect", "Capture at the (+2/+1) level of Hf_Si in α-quartz SiO₂, alone and with a neighbouring defect"], "method": "Every value is calculated by DFT, and not measured, in our plane-wave PAW DFT code. Each is under its method's name: the screened hybrid HSE06; DD-r²SCAN, which is r²SCAN with a share of 1/ε∞ = 0.417 of unscreened exact exchange; the middle-range hybrid HISS; or plain r²SCAN, whose gap is too narrow. The cell has 144 sites, on r²SCAN's lattice, with one mean-value k-point and smooth cutoffs centred on 510 eV (HSE06 and HISS) and 540 eV (DD-r²SCAN and r²SCAN). Each charge's start came from a search of many sites, shapes and spins in r²SCAN and HSE06, on an earlier build. HSE06 relaxed those starts. To find two states that a downhill path joins, one charge's structure is then given the other charge and relaxed. Each method relaxed both states at those spins, and followed each along the line through the minima, with closed shells kept unpolarised. Lower electronic states were searched for at both minima's structures, and not at the other points. The points take a looser SCF tolerance than the default, which moved a test's energy by under 0.2 meV. Where the carrier leaves its orbital on the defect, the difference of the two curves is extended as a straight line. Levels have Kumagai and Oba's correction (Phys. Rev. B 89, 195205), and count from that method's own band edges. The ions beyond the cell are added, as a second vibration that a point charge displaces, to the relaxation energies, Huang–Rhys factors, light, barriers and cross-sections. Cross-sections follow Alkauskas, Yan and Van de Walle (Phys. Rev. B 90, 075202), on each method's anharmonic curves. All take HSE06's electron–phonon coupling with the bands within 26 meV of the edge, uncorrected for the cell's charge, and a point charge's Sommerfeld factor at HSE06's harmonic mean mass. That analysis is by our own code. There is no spin–orbit coupling, dispersion term, vibrational entropy or narrowing of the gap by vibrations.", "lab_check": {"result": "This kind missed most of the marks that were set before it was compared with measurements. Only its levels passed. The figures are HSE06's, mostly for Si, Ge and GaN, and no gate oxide or silicon nitride was checked.", "levels": "Passed in HSE06 and DD-r²SCAN, and missed in the other two. 55 of 57 were found, and missed by 0.13 eV on average (10% of the gap), and by up to 0.67. DD-r²SCAN's missed by 0.13, HISS's by 0.18 and r²SCAN's by 0.28. Differences within a host missed by 0.14 eV, which is 90% of their mean size, though those over 0.2 eV had the right sign in 93% of pairs. The only three in oxides (Ga₂O₃ and ZnO) were all about 0.4 eV too shallow (34 to 71% of their depth). HSE06's gaps of GaN and AlN are 8% too narrow, and the other hybrids' 5 to 16% too wide. Oxides' gaps may be further off.", "relaxation_energies": "Missed. 20 were too large by 0.17 eV on average (53% of the measured mean), as an offset and not a factor, and the other hybrids' were larger still. In GaN about 0.07 eV of that comes from how the measured ones are defined. Changes within a host were good to 28%, and those over 0.1 eV had the right sign in 96% of pairs. Ten phonon energies were 37% too low, largely as they leave out the ions beyond the cell.", "light": "Missed. All 16 energies were too low, by 0.45 eV on average (17%; DD-r²SCAN's missed by 12% and HISS's by 11%) and by up to 1.3 in ZnO, though changes over 0.2 eV within a host all had the right sign. Ten widths in GaN were within 11% on average, but their order was unreliable.", "cross_sections": "Missed badly. 30 of 44 got a value. The 16 that release under three times their relaxation energy were off by a median factor of 10, and by up to 10⁵. The other 14 were off by a median factor of about 6,000, and by up to 10¹⁰ or more, nearly all too low, as were all 7 at attractive centres.", "barriers": "Missed. The cross-sections' own had a value for only 11, which missed by 0.02 eV on average, or as much as their size. Of the 16 classical barriers on the curves, 8 were under 0.1 eV, and the rest were 0.12 to 2.3 eV. So a high barrier or a small cross-section here doesn't show that the real capture is slow."}, "known_error": "A random sample, of 69 levels of 25 defects, was repeated in HSE06 in a cell about twice as large, at one k-point. In gaps over 2 eV the levels moved by 0.3% of the gap on average, the relaxation energies by 1.5% of their mean and the barriers by 5% of theirs. In narrower gaps those were 1.3%, 7% and 27%, the last mostly in a few cases. Cross-sections typically moved under twofold, but at worst by over 10⁵ (in Ge). By the later, fuller set of those repeats, about one in nine distances between the minima, and one in seven Huang–Rhys factors, moved by 10% or more. Searching 26 crossings in all coordinates changed their barriers by about 20% of their mean, and lowered 5 by over 0.1 eV. In a small cell, VASP's HSE06 repeated 172 sums of the two relaxation energies to 0.3% of their mean in the wider gaps, and to 0.5% in the narrower. In one more it ended in another electronic state, and was 55% higher. A barrier that rests on an extended curve is rough. Searching 61 defects again, with three times the random moves, found a lower state at 7 of their 183 stable charges (4%).", "definitions": "Q is the mass-weighted distance along the straight line from the higher charge's minimum (x = 0) to the lower's (x = 1). A charge's relaxation energy is its energy at the other's structure above its own minimum. Its phonon energy is from the cell's curvature along Q about that minimum, and its Huang–Rhys factor counts the phonons in its relaxation. A barrier on the curves is the least classical energy at which the two states meet, with the carrier at its band's edge. Tunnelling or a crossing off the line can make a real activation energy far lower, and a repulsive centre's field adds to it. Marcus's is (released − λ)²/4λ, for the mean relaxation energy λ, where the two are within twofold. A capture is inverted if it releases more than the final charge's relaxation energy. Light's energies are vertical ones, between the level and that band's edge. They're given where they lie in the gap and both charges keep the carrier on the defect, and don't show that it glows. A width is at half height, for a Gaussian. It takes one vibration along the line for all those in the cell, and so is narrower than they would give wherever soft and stiff ones both take part. A cross-section is for direct capture by many phonons alone, into one final structure, and is the coefficient over √(3kT/m), with the density-of-states mass. It leaves out capture through excited or hydrogen-like states, other vibrations, Auger capture and light, so a real one can be far larger. The carrier is taken to be in its band, though many oxides trap holes by themselves. A host's atom between the sites, with an empty site beside it, has sometimes just swung aside by about 1 Å, with its bonds whole. A small v is a vacancy.", "notes_with_values_in_HSE06_unless_they_name_another_method": ["Some of these results are doubtful; see the notes after them."], "band_gap_eV": {"HSE06": 7.82, "DD-r²SCAN": 10.58, "HISS": 8.97, "r²SCAN": 6.61}, "level_above_valence_band_eV": {"HSE06": 2.47, "DD-r²SCAN": 3.96, "HISS": 3.08, "r²SCAN": 1.56}, "distance_between_the_minima_u½Å": {"HSE06": 3.1, "DD-r²SCAN": 3.23, "HISS": 3.21, "r²SCAN": 3.08}, "longest_move_of_an_atom_Å": {"HSE06": 0.16, "DD-r²SCAN": 0.17, "HISS": 0.17, "r²SCAN": 0.15}, "part_of_each_relaxation_energy_from_ions_beyond_the_cell_eV": 0.33, "states": [{"charge": 2, "net_spin_μB": 0, "structure_in_HSE06": "One C lies 0.81 Å from a 2-fold site of O, with 1 O at 1.26 Å, 1 Si at 1.91 Å and 1 Hf at 2.23 Å. One Hf lies between the sites, with 5 O at 1.87 to 2.57 Å and 1 C at 2.23 Å. A 4-fold site of Si is empty, 1.39 Å from the C and 1.70 Å from the Hf. Those two atoms are 2.23 Å apart.", "relaxation_energy_eV": {"HSE06": 1.34, "DD-r²SCAN": 1.47, "HISS": 1.44, "r²SCAN": 1.26}, "phonon_energy_meV": {"HSE06": 29, "DD-r²SCAN": 30, "HISS": 30, "r²SCAN": 29}, "Huang_Rhys_factor": {"HSE06": 37.0, "DD-r²SCAN": 41.0, "HISS": 40.0, "r²SCAN": 35.0}}, {"charge": 1, "net_spin_μB": 1, "structure_in_HSE06": "One C lies 0.77 Å from a 2-fold site of O, with 1 O at 1.35 Å, 1 Si at 1.82 Å and 1 Hf at 2.13 Å. One Hf lies between the sites, with 5 O at 1.89 to 2.55 Å and 1 C at 2.13 Å. A 4-fold site of Si is empty, 1.50 Å from the C and 1.59 Å from the Hf. Those two atoms are 2.13 Å apart.", "relaxation_energy_eV": {"HSE06": 1.33, "DD-r²SCAN": 1.45, "HISS": 1.43, "r²SCAN": 1.28}, "phonon_energy_meV": {"HSE06": 30, "DD-r²SCAN": 31, "HISS": 31, "r²SCAN": 29}, "Huang_Rhys_factor": {"HSE06": 36.0, "DD-r²SCAN": 39.0, "HISS": 38.0, "r²SCAN": 35.0}}], "electron_capture": {"reaction": "C_O–Hf_Si(+2) + e⁻ → C_O–Hf_Si(+1)", "centre": "attractive", "energy_released_eV": {"HSE06": 5.35, "DD-r²SCAN": 6.62, "HISS": 5.9, "r²SCAN": 5.05}, "barrier_rests_on_an_extended_curve_in": "r²SCAN", "barrier_on_the_curves_eV": {"HSE06": "over 2.5", "DD-r²SCAN": "over 2.5", "HISS": "over 2.5", "r²SCAN": "over 2.5"}, "Marcus's_barrier_eV": {"HSE06": "over 2.5", "DD-r²SCAN": "over 2.5", "HISS": "over 2.5", "r²SCAN": "over 2.5"}, "emitted_light_eV": {"HSE06": 4.02, "DD-r²SCAN": 5.16, "HISS": 4.47, "r²SCAN": 3.77}, "its_width_at_0_K_eV": {"HSE06": 0.62, "DD-r²SCAN": 0.63, "HISS": 0.63, "r²SCAN": 0.61}, "absorbed_light_that_frees_the_carrier_eV": {"HSE06": 6.69, "DD-r²SCAN": 8.09, "HISS": 7.34, "r²SCAN": 6.31}, "doubts_on_the_cross_section": "In HSE06 the capture releases over three times its relaxation energy, where one vibration gives far too little, and other routes usually take over. An attractive centre often captures much faster through its hydrogen-like states.", "direct_multiphonon_cross_section_at_300_K_cm²": {"HSE06": "under 1e-24", "DD-r²SCAN": "under 1e-24", "HISS": "under 1e-24", "r²SCAN": "under 1e-24"}, "in_HSE06": {"coupling_eV_per_u½Å": 0.031, "coupling_taken_at": "C_O–Hf_Si(+1)", "Sommerfeld_factor_at_300_K": 51.0}}, "hole_capture": {"reaction": "C_O–Hf_Si(+1) + h⁺ → C_O–Hf_Si(+2)", "centre": "repulsive", "energy_released_eV": {"HSE06": 2.47, "DD-r²SCAN": 3.96, "HISS": 3.08, "r²SCAN": 1.56}, "barrier_on_the_curves_eV": {"r²SCAN": 0.02}, "Marcus's_barrier_eV": {"HSE06": 0.24, "DD-r²SCAN": 1.07, "HISS": 0.47, "r²SCAN": 0.02}, "emitted_light_eV": {"HSE06": 1.13, "DD-r²SCAN": 2.49, "HISS": 1.64, "r²SCAN": 0.3}, "its_width_at_0_K_eV": {"HSE06": 0.62, "DD-r²SCAN": 0.65, "HISS": 0.64}, "absorbed_light_that_frees_the_carrier_eV": {"HSE06": 3.8, "DD-r²SCAN": 5.42, "HISS": 4.5, "r²SCAN": 2.84}, "doubts_on_the_cross_section": "A point charge overstates the repulsion of so heavy or weakly screened a carrier.", "direct_multiphonon_cross_section_at_300_K_cm²": {"HSE06": "under 1e-24", "DD-r²SCAN": "under 1e-24", "HISS": "under 1e-24"}, "in_HSE06": {"coupling_eV_per_u½Å": 0.0061, "coupling_taken_at": "C_O–Hf_Si(+1)", "Sommerfeld_factor_at_300_K": 4.2e-10}}, "agreement_between_methods": {"the_level_lies": {"in the gap's lower half": "HSE06, DD-r²SCAN, HISS and r²SCAN"}, "the_lower_barrier_on_the_curves_is": {"the hole's": "HSE06, DD-r²SCAN, HISS and r²SCAN"}, "the_electron's_capture_is": {"inverted": "HSE06, DD-r²SCAN, HISS and r²SCAN"}, "the_hole's_capture_is": {"inverted": "HSE06, DD-r²SCAN, HISS and r²SCAN"}, "range_of_λ_among_the_hybrids_as_percent_of_its_mean": 9}, "atoms_in_HSE06": {"orbital_that_takes_the_carrier": "By Löwdin's projections at x = 0.5 and one k-point, which can make like atoms differ, it has 53% on C1 (mostly p), 17% on O1 (mostly p) and 12% on Hf1 (mostly d), and 0% on the half of the atoms that is furthest from the defect.", "bonds_and_near_distances_that_change_most_Å_from_+2_to_+1": ["C1–Hf1 2.232 → 2.131", "Si1–C1 1.914 → 1.819", "O4–Hf1 2.247 → 2.340", "C1–O1 1.260 → 1.353", "Hf1–O1 3.008 → 2.917", "Si2–O1 1.734 → 1.643"], "columns": "atom | place at x = 0, in Å from the defect's middle | move to x = 1, in Å | moments at x = 0 and 1, in μB | Bader charges likewise", "nearest_atoms": ["C1 | 0.25 -1.06 0.19 | -0.09 -0.08 -0.01 | 0.00 0.51 | -0.07 -0.64", "Hf1 | -0.81 0.77 -0.53 | 0.09 -0.10 0.01 | 0.00 0.11 | 2.64 2.59", "O1 | 1.02 -0.90 1.17 | 0.10 -0.01 -0.07 | 0.00 0.14 | -1.33 -1.40", "O2 | 0.96 1.09 -1.20 | 0.06 0.03 -0.02 | 0.00 0.03 | -1.44 -1.47", "O3 | -0.60 1.66 1.10 | 0.02 -0.02 -0.01 | 0.00 0.01 | -1.44 -1.47", "Si1 | -0.20 -2.26 -1.24 | -0.02 0.01 0.02 | 0.00 0.09 | 3.23 3.21", "O4 | -1.44 2.22 -2.12 | -0.01 -0.02 -0.01 | 0.00 0.00 | -1.65 -1.66", "Si2 | 1.95 -1.99 2.15 | -0.04 0.06 -0.03 | 0.00 0.02 | 3.33 3.34", "O5 | 1.05 -2.36 -2.19 | -0.08 -0.12 -0.06 | 0.00 0.02 | -1.66 -1.67", "O6 | 2.09 -3.15 1.09 | -0.01 -0.08 0.14 | 0.00 0.00 | -1.67 -1.68", "O7 | -3.25 -0.37 1.40 | -0.09 -0.02 0.10 | 0.00 0.00 | -1.68 -1.68"]}, "curves_in_HSE06": {"columns": "x | Q in u½Å | the cell's energy in eV above its own minimum, of C_O–Hf_Si(+2) | of C_O–Hf_Si(+1). Brackets mark a point that the curve leaves out, as one charge's electrons are changing their state there or before it, and a dash one that wasn't obtained.", "points": ["-1.69 | -5.23 | 2.588 | 6.199", "-1.22 | -3.78 | 1.389 | 4.448", "-0.79 | -2.44 | 0.592 | 3.006", "-0.37 | -1.16 | 0.137 | 1.842", "0.00 | 0.00 | 0.000 | 1.002", "0.25 | 0.78 | 0.062 | 0.573", "0.50 | 1.55 | 0.250 | 0.258", "0.75 | 2.33 | 0.565 | 0.065", "1.00 | 3.10 | 1.007 | 0.000", "1.37 | 4.24 | 1.882 | 0.144", "1.75 | 5.42 | 3.055 | 0.603", "2.13 | 6.63 | 4.491 | 1.401", "2.54 | 7.89 | (6.166) | 2.598"]}, "host_crystal": {"primitive_cell_Å": ["4.9192 0.0000 0.0000", "-2.4596 4.2602 0.0000", "0.0000 0.0000 5.4160"], "supercell_matrix": [[-2, 1, 0], [-2, -3, 0], [2, 1, 2]], "nearest_image_Å": 13, "means_over_directions_in_r²SCAN": {"optical_permittivity": 2.4, "static_permittivity": 4.5, "mean_longitudinal_optical_phonon_meV": 124}, "masses_of_one_band_and_valley_in_HSE06": {"electron": {"density_of_states": 0.49, "harmonic_mean": 0.49}, "hole": {"density_of_states": 4.2, "harmonic_mean": 3.0}}}, "notes_on_the_results": {"notes_with_values_in_HSE06_unless_they_name_another_method": ["In C_O–Hf_Si(+2), Hf has left its site.", "The search for starts, in HSE06 or r²SCAN, met a state well under its own lowest C_O–Hf_Si(+2), at this charge or another, in which the host had rearranged further or another defect had formed. That state wasn't taken as a start.", "At the other charge's structure C_O–Hf_Si(+2) has a lower electronic state than the one whose values are given: by 0.08 eV in DD-r²SCAN (net spin 0 μB).", "In C_O–Hf_Si(+1), Hf has left its site.", "A level that involves a strongly relaxed state can depend on the cell. "]}, "run_times": ["HSE06 relaxation and search for lower electronic states in our DFT code, 3 runs (144 atoms): 20 to 32 s each on one H100.", "HSE06 in our DFT code: both charges' relaxations, the points of both curves, and the searches for lower electronic states (144 atoms): 149 s on one H100.", "HSE06 relaxation of the perfect supercell, and band edges in the primitive cell, in our DFT code (144 atoms): 15 s on one H200.", "HSE06 electron–phonon couplings with the band edges in our DFT code (144 atoms): 113 s on one H100.", "DD-r²SCAN in our DFT code: both charges' relaxations, the points of both curves, and the searches for lower electronic states (144 atoms): 248 s on one H100.", "DD-r²SCAN relaxation of the perfect supercell, and band edges in the primitive cell, in our DFT code (144 atoms): 14 s on one H200.", "HISS in our DFT code: both charges' relaxations, the points of both curves, and the searches for lower electronic states (144 atoms): 321 s on one H100.", "HISS relaxation of the perfect supercell, and band edges in the primitive cell, in our DFT code (144 atoms): 24 s on one H200.", "r²SCAN in our DFT code: both charges' relaxations, the points of both curves, and the searches for lower electronic states (144 atoms): 762 s on 32 vCPUs (Intel Xeon 6975P-C).", "r²SCAN relaxation of the perfect supercell, and band edges in the primitive cell, in our DFT code (144 atoms): 10 s on 32 vCPUs (AMD EPYC)."]}